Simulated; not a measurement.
{"material": "P6/mmm TaB₂(0001) on P6₃/mmc Ta₂GaC(0001)", "family": "joints between two conductors", "design": {"substrate": "Ta2GaC", "film": "TaB2", "fit": 1}, "method": "One abrupt interface between two stoichiometric slabs in vacuum, at 0 K, with the film strained to the substrate. Each crystal was relaxed beforehand in r²SCAN+rVV10 in VASP. The learned potential PET-MAD ranked its faces and endings, and with D3 chose the arrangement, and but for a ferromagnet set the film's thinning and inner displacements and each slab's far face, which DFT holds as they are. r²SCAN+rVV10 in our DFT code (PAW, 480 eV, dipole correction) relaxed up to 6 Å on each side of the interface, and the same atoms of each slab alone, for up to three pairs of endings. The values are those of the pair with the highest work of separation less what its two cuts cost in the potential.", "check_against_measurements": {"summary": "The works were compared with published values for 30 pairs. The 6 pairs of solid elements, whose values rest on estimated surface energies, were 0.27 J/m² off (root mean square), but the 24 of a metal on a carbide, nitride or boride, mostly measured as liquid drops and then raised by 28% (the median by which the solid metals' calculated surface energies exceed their liquids' measured surface tensions), were 1.3 J/m² too high on average, and their differences hardly beat predicting none (1.15 against 1.26 J/m²). The work functions of 41 faces, nearly all of elements, were 0.31 eV off, and 0.11 eV too low on average. Works between other compounds, and the distance, are unchecked. About a fifth of the library was added after this comparison: most of its magnets, ordered alloys and semimetals, every crystal of over 24 atoms, and those with Pr, Nd or a noble gas.", "properties": {"work of separation": {"bar": "missed, with an error in a change of 1.18 J/m², against a bar of 0.45 and 1.44 for predicting no change", "least_change_taken_as_resolved": "1.45 J/m²"}, "contact potential": {"bar": "missed, with an error in a change of 0.41 eV, against a bar of 0.30 and 0.82 for predicting no change", "least_change_taken_as_resolved": "0.45 eV"}}}, "known_limit": "Where a line on other endings gives only their values, their warnings weren't printed. Such an ending may have a field, charge in its bands, next to no gap or rearranged atoms, as about half of those in a test of junctions did.", "warnings": ["Nothing tests whether the two crystals would react, or whether this interface could be grown. Other faces, endings or oxygen contents can give very different values."], "substrate": {"formula": "Ta2GaC", "space_group": "P6_3/mmc", "lattice_lengths_A": [3.097, 3.097, 13.534], "face": "(0001)", "cells_in_the_ending": 1, "outer_planes_before_relaxing": "Ta, C at 1.2 Å, Ta at 2.5 Å", "bare_work_function_eV": 5.08}, "film": {"formula": "TaB2", "space_group": "P6/mmm", "lattice_lengths_A": [3.082, 3.082, 3.31], "face": "(0001)", "cells_in_the_ending": 1, "outer_planes_before_relaxing": "Ta, B₂ at 1.7 Å", "bare_work_function_eV": 4.9}, "fit": "1 cell of TaB₂(0001) on 1 of Ta₂GaC(0001), with [2-1-10] along [11-20], in 8.3 Å² and 20 atoms; the film is strained by +0.5% and +0.5% in the plane and −0.2% along its normal", "values": {"work_of_separation_J_per_m2": 6.74, "shortest_distance_across_A": 3.01, "contact_potential_eV": -0.17}, "standard_errors": {"work_of_separation_J_per_m2": 0.27, "contact_potential_eV": 0.7, "shortest_distance_across_A": 0.29}, "definitions": {"work_of_separation_J_per_m2": "The energy to part the interface into two relaxed slabs, with the film still strained.", "shortest_distance_across_A": "The shortest distance between an atom of the substrate and one of the film.", "contact_potential_eV": "The film's work function less the substrate's, on the bare faces that join.", "standard_errors": "Rough allowances for tied endings, a field in a slab or charge in r²SCAN's bands. They aren't statistical, and leave out the method's own error."}, "search": ["the learned potential PET-MAD, with D3's dispersion, relaxed 32 placings of 4 pairs of endings, and has a work of separation of 6.93 J/m² for this one", "Ta₂GaC ends, before relaxing and in one cell of its face, in Ta, C at 1.2 Å, Ta at 2.5 Å", "TaB₂ ends, before relaxing and in one cell of its face, in Ta, B₂ at 1.7 Å"], "other_endings": ["in the same DFT with TaB₂ ending in B₂, Ta at 1.7 Å, which ranks 0.47 J/m² behind: contact potential +1.23 eV and work of separation 6.19 J/m²", "another pair of endings ties with the first, in this ranking or in the potential's alone, so its values could have come first"], "bonding": "shortest distance across 3.01 Å (Ta–Ta, the film's atom first); contacts within 1.17 times their covalent radii and 0.7 Å of both atoms' shortest: Ta–Ta 36.1 per nm² at 3.01–3.02 Å", "structure": {"cell_A": [[3.097, 0.0, 0.0], [-1.548, 2.682, 0.0], [0.0, 0.0, 38.4]], "symbols": "Ga Ta C Ta Ga Ta C Ta B B Ta B B Ta B B Ta B B Ta", "substrate_atoms": 8, "positions_from_the_learned_potential_A": [[0.0, 1.79, 6.61], [1.55, 0.9, 8.73], [0.0, 0.0, 9.97], [0.0, 1.79, 11.22], [1.55, 0.89, 13.38], [0.0, 1.79, 15.53], [0.0, 0.0, 16.77], [1.55, 0.89, 18.01], [1.56, 0.89, 31.79], [0.01, 0.0, 31.79], [0.01, 1.79, 30.17], [1.55, 0.9, 28.54], [0.01, 0.0, 28.54], [0.01, 1.79, 26.91], [1.55, 0.9, 25.26], [0.01, 0.0, 25.26], [0.01, 1.79, 23.62], [1.55, 0.89, 21.99], [0.01, 0.0, 21.97], [0.01, 1.79, 20.42]], "relaxed_positions_A": [[0.0, 1.79, 6.61], [1.55, 0.9, 8.73], [0.0, 0.0, 9.97], [0.0, 1.79, 11.22], [1.55, 0.89, 13.38], [-0.0, 1.79, 15.53], [0.0, 0.0, 16.78], [1.55, 0.89, 18.0], [1.55, 0.9, 31.83], [-0.0, 0.0, 31.83], [-0.0, 1.79, 30.21], [1.54, 0.9, 28.58], [-0.0, 0.01, 28.58], [-0.0, 1.79, 26.94], [1.54, 0.9, 25.29], [-0.0, 0.01, 25.29], [0.0, 1.79, 23.65], [1.54, 0.9, 22.0], [-0.0, 0.01, 21.97], [-0.01, 1.8, 20.43]], "largest_force_eV_per_A": 0.034}, "run_times": ["structure search with the learned potential PET-MAD and D3 (20 atoms): 68 s on 16 vCPUs (AMD EPYC).", "r²SCAN+rVV10 relaxation of a slab in our DFT code, 5 runs (8 to 20 atoms): 18 to 31 s each on 16 vCPUs (AMD EPYC, Intel Xeon).", "r²SCAN+rVV10 single point of a slab in our DFT code, 5 runs (8 to 20 atoms): 7 to 38 s each on 16 vCPUs (AMD EPYC, Intel Xeon)."]}